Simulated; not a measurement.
{"material": "amorphous In₇₈Ga₁₆Zn₆ oxide", "family": "amorphous oxide semiconductors", "design": {"base": "In", "second": "Zn", "second_percent": 6, "third": "Ga", "third_percent": 16, "fourth": null, "fourth_percent": 0}, "nominal_atomic_percent": {"Ga": 6.48, "In": 31.58, "O": 59.51, "Zn": 2.43}, "method": "One cell of this glass, which learned potentials quenched from the melt and DFT then relaxed. One cell's values scatter about the glass's. Springs kept the hot anions from pairing. So fast a quench leaves more disorder than a real glass has, and the composition may really crystallise or unmix. VASP then calculated the cells in r²SCAN+rVV10 at one k-point, without spin. A cell counts as relaxed if no force is over 0.15 eV/Å. A learned potential proposes how the ions follow a strain or a field, and directions in which it slides are pinned. That can leave one cell's modulus a fifth too high. The moduli are Voigt's averages, an upper bound. Neighbours are counted within 1.32 times the cation's usual distance to its three nearest anions, and their means are over the cations. The mean bond length averages each kind of bond's median. The formation energy is from the elements' crystals and molecules, whose runs had their own cutoff and k-meshes, with no correction. The electrons' responses are plain r²SCAN's. ε∞ is from our DFT code, by perturbation theory on a 3×3×3 mesh, with the cells as VASP had relaxed them. The ions' part of κ is VASP's, with Born charges from a finite field at one k-point. The spectrum is VASP's, of independent electrons on a 3×3×3 mesh, with the empty bands raised by HSE06's shift. Tauc's line is fitted where α is 30,000 to 200,000 per cm, and no gap is given where it ends well below the cells' lowest transitions. The index is at 633 nm, from our DFT code's ε∞, with that spectrum's dispersion.", "check_against_measurements": {"summary": "Against measurements on dense films and bulk glasses of oxides and oxynitrides, this method's mean error, and its root-mean-square error in a change, were: density 1% low and 5% (45 cases); Young's modulus 18% low and 21% (29 cases); index 1% high and 3% (34 cases); dielectric constant κ 3% low and 37% (76 cases); Tauc gap 13% low and 23% (31 cases, and 1 with no value). Over amorphous materials of all sorts, they were 1% high and 2% for 50 bond lengths, and 1% high and 13% for 53 coordination numbers. No formation energy or thermal conductivity was compared. Those cases had ε∞ from VASP's finite field at one k-point, so the index and κ with our DFT code's ε∞ haven't been compared with measurements.", "properties": {"density": {"bar": "met", "least_change_taken_as_resolved": "12%"}, "Young's modulus": {"bar": "missed, with an error in a change of 21% (23% among films), against a bar of 11% and 64% for predicting no change", "least_change_taken_as_resolved": "26%"}, "refractive index": {"bar": "missed, with an error in a change of 4.1% among films, against a bar of 3.5% and 19% for predicting no change", "least_change_taken_as_resolved": "7%"}, "dielectric constant κ": {"bar": "missed, with an error in a change of 37% (45% among films), against a bar of 15% and 90% for predicting no change", "least_change_taken_as_resolved": "57%"}, "mean bond length": {"bar": "missed, with an error in a change of 2.7% among films, against a bar of 2% and 22% for predicting no change", "least_change_taken_as_resolved": "4%"}, "mean coordination number": {"bar": "missed, with an error in a change of 13% (15% among films), against a bar of 10% and 69% for predicting no change", "least_change_taken_as_resolved": "17%"}}}, "atoms_in_the_cell": {"Ga": 7, "In": 31, "O": 59, "Zn": 2}, "density_g_per_cm3": 6.591, "youngs_modulus_gpa": 105.487, "mean_coordination": 5.45, "mean_bond_length_angstrom": 2.11, "formation_energy_ev_per_atom": -1.821, "static_dielectric_constant": 16.626, "refractive_index": 2.158, "bulk_modulus_gpa": 110.116, "shear_modulus_gpa": 39.351, "electronic_dielectric_constant": 4.374, "hse06_gap_between_levels_at_gamma_ev": 2.346, "failures": [], "structure_from_the_learned_potential": {"cubic_cell_side_angstrom": 10.903, "positions_angstrom": {"Ga": [[8.541, 2.746, 2.89], [0.472, 6.502, 0.014], [7.179, 2.722, 6.015], [7.959, 10.818, 4.023], [0.476, 4.338, 8.578], [2.308, 2.012, 4.218], [5.009, 9.684, 3.014]], "In": [[10.087, 10.057, 6.977], [2.928, 1.039, 1.156], [5.152, 9.335, 10.847], [8.64, 5.326, 6.946], [10.193, 10.718, 9.926], [2.305, 4.511, 2.434], [1.743, 10.089, 4.964], [7.066, 5.509, 4.311], [3.149, 4.059, 10.391], [1.187, 4.985, 5.628], [1.957, 1.667, 7.827], [7.609, 0.355, 0.769], [8.751, 7.856, 9.263], [1.839, 9.478, 9.94], [9.92, 5.383, 2.773], [10.68, 2.941, 0.618], [10.271, 2.393, 5.39], [6.951, 8.568, 5.904], [3.947, 7.053, 5.106], [5.139, 6.254, 1.94], [8.59, 2.428, 8.852], [2.253, 8.0, 2.449], [10.845, 10.879, 2.409], [8.101, 8.203, 1.445], [8.01, 5.05, 10.773], [5.604, 6.05, 8.416], [5.332, 2.478, 2.848], [5.422, 2.261, 9.453], [4.863, 0.944, 6.382], [1.217, 7.332, 7.714], [10.007, 7.941, 4.571]], "O": [[7.185, 1.657, 2.328], [2.807, 1.0, 5.727], [8.78, 7.102, 2.996], [4.617, 4.379, 8.942], [4.236, 8.36, 1.782], [9.057, 0.483, 8.24], [0.901, 0.04, 8.513], [4.364, 2.492, 0.389], [5.7, 7.042, 3.901], [8.827, 9.608, 5.193], [10.727, 8.589, 8.912], [9.506, 6.706, 0.008], [6.456, 9.576, 1.549], [1.384, 7.996, 0.544], [6.305, 0.246, 10.01], [0.526, 8.631, 6.104], [0.151, 0.492, 5.613], [8.627, 9.448, 10.699], [3.497, 5.447, 0.95], [10.194, 1.97, 2.585], [5.344, 7.285, 6.697], [8.938, 3.206, 6.869], [5.728, 2.149, 4.978], [8.361, 1.603, 4.756], [8.134, 8.984, 7.672], [0.608, 9.034, 3.34], [0.57, 5.229, 1.389], [10.696, 5.681, 7.266], [3.462, 10.467, 10.689], [0.987, 3.365, 4.296], [6.338, 9.938, 4.311], [2.579, 6.21, 6.461], [5.661, 10.045, 7.011], [6.69, 1.785, 7.598], [0.165, 6.163, 4.294], [3.96, 1.484, 8.175], [0.825, 3.263, 6.954], [9.244, 1.47, 10.792], [1.831, 0.58, 3.162], [4.482, 0.501, 2.526], [6.838, 6.603, 0.741], [6.097, 4.474, 2.748], [8.951, 4.026, 1.461], [2.722, 8.611, 8.291], [0.801, 10.866, 0.498], [9.912, 3.94, 9.668], [8.282, 6.874, 5.588], [3.447, 9.007, 4.3], [7.135, 3.343, 9.988], [1.337, 5.839, 9.42], [8.836, 10.262, 2.447], [7.74, 6.022, 8.744], [5.488, 7.958, 9.384], [6.766, 4.575, 6.202], [1.775, 2.837, 1.186], [3.494, 3.18, 3.504], [8.82, 4.14, 4.142], [2.873, 6.262, 3.457], [1.61, 3.067, 9.423]], "Zn": [[4.525, 8.774, 7.877], [7.129, 10.662, 8.264]]}}, "structure_relaxed_by_dft": {"cubic_cell_side_angstrom": 10.887, "positions_angstrom": {"Ga": [[8.524, 2.752, 2.883], [0.469, 6.505, 0.0], [7.168, 2.732, 5.999], [7.92, 10.83, 3.991], [0.469, 4.318, 8.544], [2.313, 2.011, 4.216], [4.981, 9.656, 3.014]], "In": [[10.063, 10.075, 6.942], [2.917, 1.034, 1.152], [5.136, 9.3, 10.832], [8.635, 5.325, 6.94], [10.171, 10.696, 9.907], [2.292, 4.491, 2.44], [1.74, 10.075, 4.953], [7.08, 5.531, 4.294], [3.106, 4.063, 10.368], [1.216, 5.003, 5.593], [1.943, 1.648, 7.793], [7.59, 0.346, 0.764], [8.737, 7.837, 9.256], [1.835, 9.464, 9.937], [9.913, 5.378, 2.757], [10.667, 2.92, 0.6], [10.258, 2.422, 5.358], [6.951, 8.575, 5.903], [3.962, 7.033, 5.105], [5.138, 6.233, 1.924], [8.554, 2.428, 8.837], [2.241, 7.961, 2.467], [10.827, 10.859, 2.407], [8.082, 8.191, 1.45], [7.989, 5.041, 10.762], [5.604, 6.025, 8.383], [5.323, 2.473, 2.827], [5.394, 2.26, 9.449], [4.864, 0.946, 6.374], [1.219, 7.323, 7.709], [9.982, 7.938, 4.568]], "O": [[7.178, 1.61, 2.36], [2.81, 0.989, 5.726], [8.734, 7.072, 3.004], [4.597, 4.369, 8.935], [4.209, 8.33, 1.774], [9.038, 0.489, 8.227], [0.882, 0.018, 8.482], [4.357, 2.503, 0.41], [5.692, 7.038, 3.872], [8.813, 9.622, 5.169], [10.743, 8.524, 8.962], [9.481, 6.694, 0.036], [6.436, 9.553, 1.554], [1.393, 7.986, 0.559], [6.285, 0.251, 9.997], [0.526, 8.637, 6.11], [0.161, 0.522, 5.598], [8.604, 9.435, 10.675], [3.491, 5.431, 0.961], [10.182, 1.963, 2.591], [5.353, 7.277, 6.683], [8.939, 3.215, 6.869], [5.717, 2.144, 4.956], [8.35, 1.615, 4.762], [8.151, 8.969, 7.659], [0.595, 9.018, 3.336], [0.58, 5.229, 1.381], [10.695, 5.687, 7.246], [3.464, 10.455, 10.665], [0.992, 3.386, 4.254], [6.311, 9.931, 4.313], [2.598, 6.208, 6.471], [5.663, 10.031, 7.004], [6.674, 1.795, 7.59], [0.167, 6.179, 4.275], [3.944, 1.475, 8.165], [0.853, 3.272, 6.91], [9.224, 1.465, 10.777], [1.828, 0.574, 3.159], [4.463, 0.496, 2.519], [6.818, 6.601, 0.723], [6.129, 4.458, 2.738], [8.941, 4.012, 1.454], [2.732, 8.582, 8.305], [0.804, 10.874, 0.495], [9.884, 3.94, 9.647], [8.278, 6.883, 5.597], [3.439, 8.981, 4.3], [7.107, 3.34, 9.986], [1.361, 5.797, 9.413], [8.821, 10.233, 2.43], [7.732, 6.006, 8.732], [5.51, 7.935, 9.363], [6.747, 4.588, 6.181], [1.772, 2.834, 1.177], [3.508, 3.187, 3.517], [8.835, 4.144, 4.151], [2.852, 6.227, 3.495], [1.576, 3.018, 9.41]], "Zn": [[4.525, 8.764, 7.866], [7.118, 10.635, 8.27]]}}, "run_times": ["r²SCAN response to a field in our DFT code, 4 runs (99 to 101 atoms): 27 to 30 s each on one H100."]}